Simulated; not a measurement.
{"formula": "NiCr5O9", "space_group": "P-3", "property": "electric field gradients and quadrupole couplings", "method": {"name": "r²SCAN+U (U = 2.4 eV on Ni and 1 eV on Cr)", "program": "our DFT code", "known_error": "In our tests on 74 crystals, none a known magnet or with a U, 83 quadrupole couplings lay typically 10% from the measured ones, but small ones can be far off, and in four salts with nearly degenerate d orbitals Fe's Mössbauer splittings were mostly 1.6 to 3 times too large."}, "notes": ["The gradients are for atoms at rest. Vzz is the tensor's principal value of largest size. A coupling is the size of eQVzz/h, for the isotope's tabulated quadrupole moment Q (Stone, IAEA, INDC(NDS)-0833, 2021). A site's number counts its element's sites in the structure's order.", "The gradient at Ni is less sure than the known error says. In our repeats of gradients over 0.3 × 10²¹ V/m² that passed our other checks, our DFT code's and VASP's sizes differed by over a quarter at 17 of 48 sites of Ni and 12 of 44 of Ir, against 4% of all others.", "The gradients are those of the magnetic state, whose order, uneven filling of the orbitals or slight distortion can give a site a gradient or an asymmetry that the structure's symmetry forbids. Where it makes a site's atoms differ, the largest is given. An NQR line leaves out the hyperfine field of that order, which would split it.", "The remaining notes are on the crystal's structure and ground state.", "A non-collinear magnetic order, of which none was calculated, may be lower.", "In our tests on oxides, the gap in r²SCAN with a U missed measured ones by 0.5 eV on average, and was about as often too wide as too narrow.", "r²SCAN+U can choose the wrong magnetic order, or give one to a crystal that really has none."], "caution": "Some of these results are doubtful; see the notes after them.", "values": {"sites": {"Ni": {"Vzz_1e21_V_per_m2": 0.25, "asymmetry": 0.0, "isotope": "61Ni", "quadrupole_coupling_size_MHz": 0.99, "highest_NQR_line_MHz": 0.495}, "Cr1": {"Vzz_1e21_V_per_m2": 8.51, "asymmetry": 0.0, "isotope": "53Cr", "quadrupole_coupling_size_MHz": 30.8, "highest_NQR_line_MHz": 15.4}, "Cr2": {"Vzz_1e21_V_per_m2": 0.14, "asymmetry": 0.0, "isotope": "53Cr", "quadrupole_coupling_size_MHz": 0.507, "highest_NQR_line_MHz": 0.254}, "Cr3": {"Vzz_1e21_V_per_m2": -0.137, "asymmetry": 0.0, "isotope": "53Cr", "quadrupole_coupling_size_MHz": 0.497, "highest_NQR_line_MHz": 0.248}, "Cr4": {"Vzz_1e21_V_per_m2": -0.064, "asymmetry": 0.0, "isotope": "53Cr", "quadrupole_coupling_size_MHz": 0.233, "highest_NQR_line_MHz": 0.117}, "Cr5": {"Vzz_1e21_V_per_m2": -0.42, "asymmetry": 0.0, "isotope": "53Cr", "quadrupole_coupling_size_MHz": 1.52, "highest_NQR_line_MHz": 0.758}, "O1": {"Vzz_1e21_V_per_m2": -4.73, "asymmetry": 0.13, "Vzz_axis": "at 73° to its shortest bond (to Cr)", "isotope": "17O", "quadrupole_coupling_size_MHz": 2.93, "highest_NQR_line_MHz": 0.875}, "O2": {"Vzz_1e21_V_per_m2": -3.96, "asymmetry": 0.96, "Vzz_axis": "at 77° to its shortest bond (to Cr)", "isotope": "17O", "quadrupole_coupling_size_MHz": 2.45, "highest_NQR_line_MHz": 0.653}, "O3": {"Vzz_1e21_V_per_m2": -3.95, "asymmetry": 0.36, "Vzz_axis": "at 74° to its shortest bond (to Cr)", "isotope": "17O", "quadrupole_coupling_size_MHz": 2.45, "highest_NQR_line_MHz": 0.716}}}, "structure": {"cell": {"a": 4.961, "c": 13.616}, "sites": [["Ni", "2d", "1/3", "2/3", 0.0208], ["Cr", "2c", 0, 0, 0.1489], ["Cr", "2c", 0, 0, 0.3472], ["Cr", "2d", "1/3", "2/3", 0.3185], ["Cr", "2d", "1/3", "2/3", 0.5141], ["Cr", "2d", "1/3", "2/3", 0.822], ["O", "6g", 0.0007, 0.3039, 0.7502], ["O", "6g", 0.0305, 0.6835, 0.9123], ["O", "6g", 0.0274, 0.3612, 0.4164]], "relaxed_in": "r²SCAN+U (U = 2.4 eV on Ni and 1 eV on Cr)", "starting_structure": "a calculated one from the Open Quantum Materials Database"}, "ground_state": {"method": "r²SCAN+U", "program": "our DFT code", "energy_above_hull_meV_per_atom": 20, "magnetic_order": "antiferromagnetic"}, "notes_on_the_results": {"notes": ["By Löwdin's projections, O1's p orbital along the axis of Vzz holds 1.75 electrons, and the two across it 1.65 each on average; O2's p orbital along the axis of Vzz holds 1.74 electrons, and the two across it 1.65 each on average; O3's p orbital along the axis of Vzz holds 1.74 electrons, and the two across it 1.66 each on average. These counts move charge from anions to cations, so they compare only between sites with like neighbours, and to about 0.03 electron. In our tests an imbalance of under 0.2 electron followed the gradient poorly.", "Where the asymmetry is near 1, Vzz's sign and axis say little.", "The remaining notes are on the crystal's structure and ground state.", "The electrons with a U may settle in several states, and this is the lowest that a search found in this cell."]}, "run_times": {"this_property": ["Our DFT code, r²SCAN+U single point with electric field gradients (30 atoms, 144 k-points, spin-polarised): 78 s on 16 vCPUs (AMD EPYC).", "Our DFT code, r²SCAN+U single point (30 atoms, 144 k-points, spin-polarised): 1.8 min on 16 vCPUs (AMD EPYC).", "Together these used 50 vCPU-minutes."]}}